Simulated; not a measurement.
{"formula": "BaYbPBr", "space_group": "R3m", "property": "electric field gradients and quadrupole couplings", "method": {"name": "r²SCAN+rVV10", "program": "dft", "known_error": "In our tests on 74 crystals, none a known magnet or with a U, 83 quadrupole couplings lay typically 10% from the measured ones, but small ones can be far off, and in four salts with nearly degenerate d orbitals Fe's Mössbauer splittings were mostly 1.6 to 3 times too large."}, "notes": ["The gradients are for atoms at rest. Vzz is the tensor's principal value of largest size. A coupling is the size of eQVzz/h, for the isotope's tabulated quadrupole moment Q (Stone, IAEA, INDC(NDS)-0833, 2021).", "Spin–orbit coupling is left out, which can move the gradients at and beside Yb. In our tests it moved some heavy elements' by next to nothing, and Bi's in Bi₂Se₃ by over half.", "The gradients are those of the magnetic state, whose order, uneven filling of the orbitals or slight distortion can give a site a gradient or an asymmetry that the structure's symmetry forbids. Where it makes a site's atoms differ, the largest is given. An NQR line leaves out the hyperfine field of that order, which would split it.", "The remaining notes are on the crystal's structure and ground state.", "r²SCAN binds trivalent Yb too weakly, by about 0.6 eV for each Yb atom beyond its usual error, and divalent YbCl₂ by 0.4, in our tests against measurement."], "caution": "Some of these results are doubtful; see the notes after them.", "values": {"sites": {"Ba": {"Vzz_1e21_V_per_m2": -1.82, "asymmetry": 0.0, "isotope": "137Ba", "quadrupole_coupling_size_MHz": 10.4, "highest_NQR_line_MHz": 5.2}, "Yb": {"Vzz_1e21_V_per_m2": null}, "P": {"Vzz_1e21_V_per_m2": 1.08, "asymmetry": 0.0}, "Br": {"Vzz_1e21_V_per_m2": -2.16, "asymmetry": 0.0, "Vzz_axis": "along c", "isotope": "79Br", "quadrupole_coupling_size_MHz": 16.1, "highest_NQR_line_MHz": 8.07}}}, "structure": {"cell": {"a": 4.339, "c": 22.158}, "sites": [["Ba", "3a", 0, 0, 0], ["Yb", "3a", 0, 0, 0.4759], ["P", "3a", 0, 0, 0.7504], ["Br", "3a", 0, 0, 0.2287]], "relaxed_in": "r²SCAN+rVV10", "starting_structure": "a calculated one from the Open Quantum Materials Database"}, "ground_state": {"method": "r²SCAN+rVV10", "program": "dft", "energy_above_hull_meV_per_atom": 94, "magnetic_order": "ferromagnetic", "kind_of_order_is_decided_in_this_method": false}, "notes_on_the_results": {"notes": ["In 10²¹ V/m², Vzz comes out as +10.1 (asymmetry 0.00) at Yb. That isn't given as a value, since the f shell may be partly filled, and this calculation can't be relied on for which of its orbitals are filled.", "By Löwdin's projections, Br's p orbital along the axis of Vzz holds 1.77 electrons, and the two across it 1.78 each on average. These counts move charge from anions to cations, so they compare only between sites with like neighbours, and to about 0.03 electron. In our tests an imbalance of under 0.2 electron followed the gradient poorly.", "At Ba and P, a coarser mesh of k-points may change the gradient by up to a quarter, or by 0.04 × 10²¹ V/m² where it is small.", "The remaining notes are on the crystal's structure and ground state.", "The magnetic order is undecided, since no order with opposed spins was tried. DFT often gives a metal weak moments that the real one lacks, so this one's may not be real.", "r²SCAN puts ytterbium's filled 4f states too high, which often closes a gap, and then makes its magnetic order unreliable. In that functional the crystal's electrons nearly fill whole bands, so the real one may well be a semiconductor.", "Spin–orbit coupling takes the ground state's density of states at the Fermi level from 0.79 to 0.35 per eV per atom. So large a change may come from a sharp peak, and is then unreliable.", "Its moment on Yb probably comes from its 4f states lying too high, since divalent Yb has none."]}, "run_times": {"this_property": ["r²SCAN+rVV10 single point with electric field gradients, 2 runs (4 atoms, spin-polarised): 3.6 min (4,000 k-points) and 6.7 min (8,788 k-points) on 16 vCPUs (Intel Xeon).", "r²SCAN+rVV10 single point (4 atoms, 2,025 k-points, spin-polarised): 1.8 min on 16 vCPUs (Intel Xeon).", "Together these used 3.2 vCPU-hours."]}}